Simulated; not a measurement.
{"property": "core-level binding energies and their shifts (XPS)", "surface": "fluorinated monoclinic HfO₂(-111), with 18.3 F per nm²", "species": "AlCl3 (aluminium trichloride), adsorbed whole. 1 of its Cl is bonded to 1 Hf of the surface; its Al is bonded to 1 F of the surface. Within the slab 2 Hf–O and 2 Hf–F bonds opened and 2 Hf–F bonds formed.", "structure_from": "r²SCAN+rVV10 in our DFT code relaxed it, after a search with a learned potential. It's the lowest structure found in which the adsorbate stays whole, and its reactions, which may lead lower, weren't searched for. In that functional it lies at -1.54 eV from the clean slab and the free adsorbate.", "series": ["Core levels after adsorption of the methylaluminium chlorides on fluorinated monoclinic HfO₂(-111), with 18.3 F per nm², changing the number of Cl", "Core levels after adsorption of compounds of Al on fluorinated monoclinic HfO₂(-111), with 18.3 F per nm², changing the ligands", "Core levels after adsorption of the compounds MCl3 on fluorinated monoclinic HfO₂(-111), with 18.3 F per nm², changing the central atom M", "Core levels after adsorption of AlCl3 on fluorinated crystalline oxides, changing the oxide", "Core levels after adsorption of AlCl3 on monoclinic HfO₂(-111), changing how the surface is ended"], "slab": "The slab was cut from the bulk crystal, with 3 trilayers, of which the lowest is held. Some of the top layer's O were each exchanged for two F, at places that were sought with the learned potential PET-MAD and ranked in r²SCAN+rVV10. That layer is an oxyfluoride, with about a quarter of the F below the surface. Its back has the same ending, which is held too. Here its cell has 48 F, 36 Hf, 48 O, Al and 3 Cl in all, on 1.31 nm², which makes 0.76 of the added species per nm². The clean face is metastable, as a rearranged form of a slab of 132 atoms lies about 2.0 eV lower in r²SCAN+rVV10.", "definition": "A binding energy is the energy that takes one electron out of that atom's core shell, with the other electrons relaxed and the nuclei held, as in the main line of an X-ray photoelectron spectrum (XPS). It counts from the clean face's vacuum level, with the substrate's own lines held where they are on the clean face, as spectra are aligned in practice. A measured spectrum counts from the sample's Fermi level, and so lies several eV lower, so it's the distances between the lines here, the substrate's included, that compare with one. A shift is this line less the other, so that a positive one is a higher binding energy. Its initial-state part is the change in the depth of the shell's Kohn–Sham level without a hole, and its final-state part is the rest, which is negative where the hole is better screened. Satellites, multiplets and vibrations are left out.", "method": "Plane-wave PAW DFT in VASP 6.6.1, in r²SCAN, HSE06 and PBEsol, all on that one structure, with a cutoff of 450 eV, real-space projectors, Gaussian smearing of 0.05 eV, the Γ point, and the Coulomb kernel cut off across the vacuum. The PAW files are F, Hf_sv_GW, O, Al_GW and Cl_GW. Each energy is the difference of two self-consistent total energies, with and without the hole (ΔSCF). The hole is spherical and has no spin, and the rest of the core is frozen. The runs have no spin. The electron leaves the slab. Our own classical correction turns the thin slab, with a hole in every cell, into a thick solid with one hole. It treats the hole as a charge in a layered dielectric (after Komsa and Pasquarello, Phys. Rev. Lett. 110, 095505, 2013), whose permittivity is the slab's own answer to a field in r²SCAN. With a hole the bands' fillings are held, with few or no empty bands, so VASP's warnings of too few bands and of their order are expected. The energy is minimised until a step gains under 3 meV, or for at most 16 steps (twice, if those still gain over 30), in PBEsol from the ground state's orbitals, and then in each other functional from the last one's. That aims at the state which grows out of the ground state, though where the hole pulls an empty level down, electrons can drift into it. Charges are Bader's, from critic2, and count the hole's own. They're only a rough guide to a shift, since a hole makes its atom's basin swell, and the border between two atoms of one element moves easily. So a species' gain of Bader electrons overstates what the hole draws from the slab, most of all where its atom is bonded to the surface. A bond here is a distance within about 0.4 Å of the sum of two covalent radii.", "scale": "The calculation gives only differences, so each functional is made to match one measured line of each element, which no shift depends on: Al 2p3/2 at 72.7 eV from the Fermi level in aluminium (as given by Preobrajenski et al., 2021), with HSE06 made to match r²SCAN on AlCl3 gas instead; Cl 2p3/2 at 207.39 eV in HCl gas (as given by Beach, 1985); Hf 4f7/2 at 14.2 eV from the Fermi level in hafnium (as given by the X-Ray Data Booklet), with HSE06 made to match r²SCAN on HfCl4 gas instead; F 1s at 694.31 eV in HF gas (as given by Beach, 1985); O 1s at 539.9 eV in H2O gas (as given by Ozaki et al., 2016). ", "known_errors": "Our lab check was on OH, water and small molecules on oxides, half of them on TiO₂. r²SCAN missed 14 measured shifts between two lines of one element in one sample by 0.30 eV on average, or 11% of their mean size (HSE06 by 0.31 eV and PBEsol by 0.29 eV), and by 1.1 at most, and had the right sign in 14 of the 14 of 0.2 eV or more. It missed 4 distances between lines of unlike elements by 0.34 eV on average, or 0.16% (HSE06 by 0.26 eV and PBEsol by 0.53 eV), and by 0.5 at most. That met our own marks. It had no case like this one, with such a species on this sort of substrate, so these values' errors may be larger. A transition metal's own line in a compound is less sure: r²SCAN missed 6 measured shifts of Ti, Cr, Fe and Co between gases by 0.45 eV on average, or 18% (HSE06 by 0.30 eV). The scale of Al and Hf is set in a metallic crystal, and carries over to other materials less well. On such scales r²SCAN's binding energies of gases were off from measurements by -0.1 to +0.1 eV for Sn, -1.2 to -0.3 eV for Ti, -1.1 to -0.3 eV for Cr, +0.3 to +0.4 eV for Fe and +0.2 to +0.9 eV for Co (at most 0.3%), and no other element was tested. A distance between such a line and another element's has that error too, and shifts between like compounds should be surer. On the molecules by which we chose the PAW files, r²SCAN's shifts differed on average from those of all-electron PySCF, whose whole core relaxes, by 0.15 eV for Al (6%; 6 molecules; 0.09 eV in the final-state part alone), 0.09 eV for Cl (3%; 7 molecules; 0.03 eV in the final-state part alone), 0.04 eV for Hf (2%; 3 molecules; 0.25 eV in the final-state part alone), 0.03 eV for F (3%; 8 molecules; 0.01 eV in the final-state part alone) and 0.03 eV for O (2%; 8 molecules; 0.05 eV in the final-state part alone). In tests on a few insulators and semiconductors, a line moved by 0.03 eV on average and 0.16 at most with the holes twice as far apart, at the same coverage (21 holes, in PBEsol); by 0.03 eV on average and 0.10 at most with a thicker slab (9 holes, in PBEsol); by 0.01 eV on average and 0.08 at most with a finer k-mesh (15 holes, in PBEsol); by 0.03 eV on average and 0.13 at most with a cutoff of 600 eV and exact projectors (9 holes, in r²SCAN). Between our thin slabs of one compound, the distance of the substrate's own lines from each other varies by up to about 0.4 eV (0.7 in SrTiO₃). No shift of a surface species from a free molecule was checked against measurements, and such a one also has the error of the face's vacuum level. The lines are for this coverage, and include the field of the species in the other cells. In three PBEsol tests outside metals, a quarter of the coverage moved a line by 0.14 to 0.37 eV, or 14 to 27% of the species' change to the vacuum level. A line also depends on its structure: bonds 0.02 Å shorter moved one molecule's Hf 4f by 0.22 eV.", "not_calculated": "The lines of 3 further sorts of atom in or beside the species.", "substrate": {"about": "Its own lines are of a hole on one atom near the clean slab's middle, which is only 5 Å under its outermost atoms, moved by their initial-state shifts to the mean of that element's atoms there.", "binding_energy_eV": {"Hf 4f7/2": {"r²SCAN": 23.8, "HSE06": 23.9, "PBEsol": 23.3}, "O 1s": {"r²SCAN": 537.84, "HSE06": 537.95, "PBEsol": 537.83}}, "standard_deviation_of_those_atoms'_levels_in_r²SCAN_eV": {"Hf": 0.08, "O": 0.21}, "electronic_permittivity_in_the_slab's_middle_in_r²SCAN": 4.4, "change_of_the_vacuum_level_from_the_clean_face's_in_r²SCAN_eV": -0.21}, "lines": [{"line": "Al 2p3/2", "atom": "Al1", "which_is": "Al in AlCl3, bonded to 3 Cl, and to F of the surface", "atoms_like_it_with_itself": 1, "bond_lengths_ang": {"Cl": [2.07, 2.08, 2.26], "surface F": [1.77]}, "height_over_the_clean_face's_outermost_heavy_atom_ang": 1.7, "binding_energy_eV": {"r²SCAN": 82.16, "HSE06": 82.21, "PBEsol": 81.81}, "shifts": [{"from": "free AlCl3's Al bonded to 3 Cl", "eV": {"r²SCAN": -0.48, "HSE06": -0.43, "PBEsol": -0.6}, "initial-state_part_in_r²SCAN_eV": 0.44, "final-state_part_in_r²SCAN_eV": -0.92}], "in_r²SCAN": {"bader_charge_without_and_with_the_hole_e": [2.42, 2.66], "species'_gain_of_bader_electrons_with_the_hole": 0.15, "correction_for_the_hole's_images_already_included_eV": 2.93}}, {"line": "Cl 2p3/2", "atom": "Cl2", "which_is": "Cl in AlCl3, bonded to Al, and to Hf of the surface", "atoms_like_it_with_itself": 1, "bond_lengths_ang": {"Al": [2.26], "surface Hf": [2.59]}, "height_over_the_clean_face's_outermost_heavy_atom_ang": 1.3, "binding_energy_eV": {"r²SCAN": 206.62, "HSE06": 206.72, "PBEsol": 206.51}, "shifts": [{"from": "free AlCl3's Cl bonded to Al", "eV": {"r²SCAN": 0.19, "HSE06": 0.29, "PBEsol": 0.07}, "initial-state_part_in_r²SCAN_eV": 1.52, "final-state_part_in_r²SCAN_eV": -1.33}], "in_r²SCAN": {"bader_charge_without_and_with_the_hole_e": [-0.7, 0.03], "species'_gain_of_bader_electrons_with_the_hole": 0.18, "correction_for_the_hole's_images_already_included_eV": 2.81}}, {"line": "Cl 2p3/2", "atom": "Cl3", "which_is": "Cl in AlCl3, bonded to Al", "atoms_like_it_with_itself": 2, "bond_lengths_ang": {"Al": [2.07]}, "height_over_the_clean_face's_outermost_heavy_atom_ang": 3.1, "binding_energy_eV": {"r²SCAN": 205.72, "HSE06": 205.78, "PBEsol": 205.67}, "shifts": [{"from": "free AlCl3's Cl bonded to Al", "eV": {"r²SCAN": -0.71, "HSE06": -0.65, "PBEsol": -0.77}, "initial-state_part_in_r²SCAN_eV": 0.06, "final-state_part_in_r²SCAN_eV": -0.77}], "in_r²SCAN": {"bader_charge_without_and_with_the_hole_e": [-0.78, 0.06], "species'_gain_of_bader_electrons_with_the_hole": 0.09, "correction_for_the_hole's_images_already_included_eV": 3.08}}, {"line": "Hf 4f7/2", "atom": "Hf4", "which_is": "surface Hf bonded to 5 F and 2 O, and to Cl of the species", "atoms_like_it_with_itself": 1, "bond_lengths_ang": {"F": [2.02, 2.05, 2.11, 2.23, 2.25], "O": [2.27, 2.27], "species Cl": [2.59]}, "height_over_the_clean_face's_outermost_heavy_atom_ang": -1.1, "doubt": "Its energy was slow to settle, probably as electrons drifted into a level that the hole pulls down. So every functional's value may include some or all of that transfer, and a measured line may be split, or lie higher. ", "binding_energy_eV": {"r²SCAN": 25.89, "HSE06": 26.09, "PBEsol": 25.27}, "shifts": [{"from": "the substrate's own line", "eV": {"r²SCAN": 2.09, "HSE06": 2.19, "PBEsol": 1.98}, "initial-state_part_in_r²SCAN_eV": 1.81, "final-state_part_in_r²SCAN_eV": 0.28}], "in_r²SCAN": {"bader_charge_without_and_with_the_hole_e": [2.78, 2.9], "correction_for_the_hole's_images_already_included_eV": 2.54}}, {"line": "F 1s", "atom": "F5", "which_is": "surface F bonded to Hf, and to Al of the species", "atoms_like_it_with_itself": 1, "bond_lengths_ang": {"Hf": [2.11], "species Al": [1.77]}, "height_over_the_clean_face's_outermost_heavy_atom_ang": 0.1, "binding_energy_eV": {"r²SCAN": 693.57, "HSE06": 693.58, "PBEsol": 693.35}, "in_r²SCAN": {"bader_charge_without_and_with_the_hole_e": [-0.82, -0.03], "correction_for_the_hole's_images_already_included_eV": 2.68}}, {"line": "O 1s", "atom": "O6", "which_is": "surface O bonded to 3 Hf", "atoms_like_it_with_itself": 2, "bond_lengths_ang": {"Hf": [2.06, 2.08, 2.09]}, "height_over_the_clean_face's_outermost_heavy_atom_ang": -4.7, "binding_energy_eV": {"r²SCAN": 537.44, "HSE06": 537.56, "PBEsol": 537.43}, "shifts": [{"from": "the substrate's own line", "eV": {"r²SCAN": -0.4, "HSE06": -0.39, "PBEsol": -0.4}, "initial-state_part_in_r²SCAN_eV": -0.28, "final-state_part_in_r²SCAN_eV": -0.12}], "in_r²SCAN": {"bader_charge_without_and_with_the_hole_e": [-1.28, -0.78], "correction_for_the_hole's_images_already_included_eV": 2.22}}, {"line": "F 1s", "atom": "F7", "which_is": "surface F bonded to 2 Hf", "atoms_like_it_with_itself": 2, "bond_lengths_ang": {"Hf": [2.02, 2.32]}, "height_over_the_clean_face's_outermost_heavy_atom_ang": -0.3, "binding_energy_eV": {"r²SCAN": 692.33, "HSE06": 692.36, "PBEsol": 692.17}, "in_r²SCAN": {"bader_charge_without_and_with_the_hole_e": [-0.72, 0.0], "range_of_the_like_atoms'_initial-state_shifts_from_this_one_eV": [0.0, 0.24], "correction_for_the_hole's_images_already_included_eV": 2.54}}, {"line": "F 1s", "atom": "F8", "which_is": "surface F bonded to 2 Hf", "atoms_like_it_with_itself": 1, "bond_lengths_ang": {"Hf": [2.06, 2.08]}, "height_over_the_clean_face's_outermost_heavy_atom_ang": -3.1, "binding_energy_eV": {"r²SCAN": 693.31, "HSE06": 693.36, "PBEsol": 693.07}, "in_r²SCAN": {"bader_charge_without_and_with_the_hole_e": [-0.76, -0.03], "correction_for_the_hole's_images_already_included_eV": 2.3}}], "agreement_of_the_functionals": {"shifts_whose_sign_they_agree_on": 4, "shifts_whose_sign_they_disagree_on": 0, "other_shifts_within_0.1_eV_of_zero_in_one_or_more": 1, "their_mean_span": "0.15 eV, or 19% of the shifts' mean size"}, "clean_face's_top_atoms'_binding_energies_in_r²SCAN_eV": ["F bonded to Hf, 0.0 Å deep: 690.96", "Hf bonded to 5 F and 3 O, 1.8 Å deep: 24.59", "O bonded to 3 Hf, 1.9 Å deep: 538.40", "F bonded to 2 Hf, 0.9 Å deep: 692.22", "F bonded to 3 Hf, 1.4 Å deep: 693.89", "Hf bonded to 5 F and 4 O, 2.1 Å deep: 25.17", "Hf bonded to 3 O and 4 F, 2.2 Å deep: 24.73", "Hf bonded to 3 F and 4 O, 2.7 Å deep: 24.60"], "structure": {"about": "In Å, with z along the outward normal. The atoms with lines are numbered, and the rest of the species and the slab's nearest atoms follow.", "cell_ang": [[11.87, 0.0, 0.0], [-4.945, 11.033, 0.0], [0.0, 0.0, 24.0]], "atoms": ["Al1 0.00 0.00 0.00", "Cl2 -2.14 -0.62 -0.36", "Cl3 -0.03 1.49 1.44", "Hf4 -2.48 -1.32 -2.82", "F5 0.43 0.72 -1.55", "O6 -2.62 -0.87 -6.37", "F7 -1.41 -2.84 -2.03", "F8 -3.49 1.08 -4.76", "Cl 1.15 -1.73 0.17", "F -1.81 0.61 -2.95", "Hf -4.37 -0.83 -7.45", "Hf -5.33 0.53 -4.02", "Hf -1.56 -2.63 -6.69", "Hf -2.11 2.61 -4.45", "Hf -1.38 0.68 -7.02", "Hf 0.52 0.55 -3.65", "F -4.21 -2.29 -2.09", "F -4.19 -1.40 -4.25", "F -4.13 0.16 -2.42", "O -2.03 -2.87 -4.42", "O -0.32 -1.23 -3.51", "Hf 0.12 -3.13 -3.74", "F -0.93 -4.85 -3.27", "O -0.23 -1.10 -6.93", "O -3.30 -2.65 -8.02", "O -3.84 3.54 -5.18", "O -5.49 0.02 -5.92", "O -3.44 1.17 -7.71", "F -0.41 2.64 -3.08", "F 2.37 -0.44 -2.82", "O -0.75 1.14 -5.06", "F -3.22 3.06 -2.83", "O -5.82 2.39 -3.54"]}, "run_times": ["the ground state of a slab in VASP, in PBEsol and then r²SCAN and then HSE06, with its answer to a field (136 atoms): 3,693 s on 16 vCPUs (AMD EPYC).", "a core hole of a slab in VASP, in PBEsol and then r²SCAN and then HSE06, 8 runs (136 atoms): 2,092 to 3,895 s each on 16 vCPUs (AMD EPYC, Intel Xeon)."]}